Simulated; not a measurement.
{"formula": "SrMg2As2", "space_group": "P-3m1", "property": "point defect", "of": {"defect": "Sr on Mg's site"}, "method": {"name": "HSE06 supercell at one k-point, with the atoms held where r²SCAN+rVV10 left them after a search in PBEsol, and corrected for its size", "program": "VASP 6.6.1, with our DFT code for the band gap and the permittivities, and pydefect 0.10.1 for the correction"}, "notes": ["Charges from +2 to −2 were calculated, in a supercell of 50 atoms whose images lie 10.6 Å apart. There, at one mean-value k-point, away from Γ, VASP relaxed 15 defect structures with PBEsol, and then, with r²SCAN+rVV10, the best at each charge that the defect held. A relaxation stops, often at its first step in the second functional, once it is predicted to gain under 4 meV more in the first or 8 meV in the second, and that gain is counted. One that runs out of steps may have up to 50 meV left. The size correction (after Kumagai and Oba) uses a static permittivity of 12.4 to 14.2 by axis.", "VASP then ran HSE06 on one of the defect's structures and on the perfect cell, with the atoms held. Those are the states that were stable in r²SCAN or might become so, and the hybrid hasn't tested any other charge. The valence-band top is the perfect cell's highest level, moved by r²SCAN's step from its k-point to the true top, and the gap of 2.0 eV is HSE06's by our DFT code.", "An electron that might trap itself beside it wasn't sought. Only the nearest neighbours are listed, so longer bonds may be left out.", "The remaining notes are on the crystal's structure and ground state.", "The gap in r²SCAN+rVV10 is typically 20 to 30% too narrow, by our tests."], "structure": {"cell": {"a": 4.401, "c": 7.385}, "sites": [["Sr", "1a", 0, 0, 0], ["Mg", "2d", "1/3", "2/3", 0.3715], ["As", "2d", "1/3", "2/3", 0.738]], "relaxed_in": "r²SCAN+rVV10", "starting_structure": "a calculated one from the Materials Project"}, "values": {"host_band_gap_eV": 1.95, "stable_charges": [0], "transition_levels": []}, "ground_state": {"method": "r²SCAN+rVV10", "program": "our DFT code", "energy_above_hull_meV_per_atom": 0, "magnetic_order": "none"}, "notes_on_the_results": {"notes": ["The defect is neutral at every Fermi level, with no level found in the gap. No positive state was found to be stable in the gap. No negative state was found to be stable in the gap.", "Counting from the valence-band top, the study from r²SCAN+rVV10's energies, in the same gap, has no level in the gap.", "At a charge of 0, it has 4 As at 2.88 to 2.94 Å and 3 Mg at 3.30 Å, where Mg had 4 As at 2.67 to 2.71 Å and 3 Mg at 3.17 Å."], "on_the_method": {"known_error": "This sort of defect wasn't checked systematically, but donors' levels deeper than 0.1 eV were 0.3 eV from measured ones on average, and anion vacancies' 0.5 eV."}}, "run_times": {"this_property": ["Our DFT code, r²SCAN single point, 2 runs (5 atoms): 6 s (75 k-points) and 7 s (375 k-points) on 4 vCPUs (AMD EPYC).", "Our DFT code, r²SCAN single point with band energies, 2 runs (5 atoms, 75 k-points): 7 s (bands at 25 k-points) and 9 s (bands at 69 k-points) on 4 vCPUs (AMD EPYC).", "Our DFT code, HSE06 single point with band energies (5 atoms, 75 k-points, bands at 4 k-points): 20 s on 16 vCPUs (AMD EPYC).", "Our DFT code, r²SCAN single point with band energies (5 atoms, 196 k-points, bands at 4 k-points): 6 s on 4 vCPUs (AMD EPYC).", "Our DFT code, r²SCAN DFPT Γ-point phonons, permittivity and Born charges with their ground state (5 atoms, 144 k-points, 320-point k-mesh for the density and further k-points of its own for the field's response): 20 s on 16 vCPUs (AMD EPYC).", "pydefect, finite-size charge corrections, 12 runs: 2 to 3 s each on 4 vCPUs (AMD EPYC), summing to 26 s.", "Its runs, timed or not, include those on the perfect crystal, and the semilocal search for the defect's structures."]}}